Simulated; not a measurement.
{"formula": "GeSb2Te4", "space_group": "R3m", "property": "lattice thermal conductivity", "of": {"temperature_K": 600}, "method": {"name": "the phonons' Boltzmann equation with three-phonon, four-phonon and isotope scattering, and wave-like tunnelling between branches, on forces from r²SCAN+rVV10", "program": "The DFT code, phono3py 4.13 and FourPhonon 1.3, with our own scripts for the force constants", "known_error": "Our test against measurement left out runs that failed such a check."}, "notes": ["The crystal is taken as perfectly ordered, and any mixing of its elements on one kind of site, as in a solid solution, would usually lower the conductivity, and greatly if their masses differ widely.", "Wavevectors q are in the reciprocal axes of the conventional cell.", "The values leave out spin–orbit coupling.", "The remaining notes are on the crystal's structure and ground state.", "Without spin–orbit coupling, a narrow gap in r²SCAN+rVV10 of a compound of Sb, Te, Hg or Tl can be too wide as well as too narrow.", "With spin–orbit coupling a gap in r²SCAN+rVV10 is usually too narrow, so it needn't be nearer the real one than the gap without."], "caution": "Some of these results are doubtful; see the notes after them.", "structure": {"cell": {"a": 4.243, "c": 41.948}, "sites": [["Ge", "3a", 0, 0, 0], ["Sb", "3a", 0, 0, 0.1452], ["Sb", "3a", 0, 0, 0.5739], ["Te", "3a", 0, 0, 0.2821], ["Te", "3a", 0, 0, 0.4379], ["Te", "3a", 0, 0, 0.7], ["Te", "3a", 0, 0, 0.8603]], "relaxed_in": "r²SCAN+rVV10", "starting_structure": "a calculated one from the Materials Project"}, "values": {"conductivity_W_per_m_K": null}, "ground_state": {"method": "r²SCAN+rVV10", "program": "dft", "energy_above_hull_meV_per_atom": 15, "magnetic_order": "none"}, "notes_on_the_results": {"notes": ["The conductivity isn't settled, since much of the heat would pass by tunnelling between modes, which this method overestimates in a crystal of weakly bound layers, chains or molecules.", "The solution itself came to 0.75 W/(m K), as a mean over directions. That and the figures below may be far off, and count as no values. The force constants were fitted to the forces in 178 randomly displaced supercells, without the long-range forces of Born charges, which couldn't be calculated.", "By direction, the solution came to 0.96 W/(m K) in the plane of a and b, and 0.32 along c. The lowest isn't settled, since much of it is tunnelling between modes, which this method overestimates across weakly bound layers or chains.", "The heat capacity is 1.32 MJ/(m³ K). In displacements as large as classical thermal motion's, the cubic forces are 28% of the harmonic ones. The strongest bonds set that figure, which says little of a loosely held atom. Over all the modes, most of which carry little heat, the phonons' widths are on average 6.6% of their frequencies. Four-phonon collisions make 15% of the scattering of those that carry the heat.", "Half of the heat is carried by phonons below 34 cm⁻¹, and nine tenths below 84, in a spectrum that reaches 180. Half is carried by free paths of over 5.5 nm, in modes that hold 2.6% of the heat capacity. Half is carried by phonons that are faster than 1.3 km/s, and half by those that live longer than 4.0 ps. These medians follow whichever modes still carry the heat, so more scattering can raise them.", "By frequency, in steps of 20 cm⁻¹ from zero, the shares of the heat are 21, 35, 22, 11, 3, 2 and 3%, with 3% above 140. By branch, counted from the lowest at each wavevector, the first 6 carry 24, 18, 21, 7, 6 and 5%, and the other 15 together 20%.", "These are the 8 modes with the largest shares of the heat on this mesh of 1,521 wavevectors, each with its number of equivalent wavevectors, its frequency, speed and lifetime, and their joint share: branch 3 at q = (0, 1/13, 1/3), ×6, 23 cm⁻¹, 2.8 km/s, 16 ps, 3.3%; branch 3 at q = (1/13, 0, 0), ×6, 24 cm⁻¹, 2.9 km/s, 12 ps, 3.0%; branch 2 at q = (1/13, 0, 0), ×6, 13 cm⁻¹, 2.3 km/s, 14 ps, 2.2%; branch 3 at q = (0, 0, 1/3), ×2, 6 cm⁻¹, 2.4 km/s, 140 ps, 2.2%; branch 1 at q = (1/13, 0, 1/3), ×6, 11 cm⁻¹, 1.9 km/s, 21 ps, 2.1%; branch 1 at q = (1/13, 0, 0), ×6, 12 cm⁻¹, 1.8 km/s, 14 ps, 1.4%; branch 2 at q = (1/13, 0, 1/3), ×6, 11 cm⁻¹, 1.6 km/s, 21 ps, 1.4%; branch 1 at q = (0, 1/13, 1/3), ×6, 14 cm⁻¹, 2.2 km/s, 10 ps, 1.4%. The modes nearest Γ also stand for the longer waves that the mesh misses, so their shares, and those of the lowest frequencies, depend on the mesh.", "It would be 15% higher without four-phonon scattering, the same with one isotope of each element, and 1% lower by relaxation times, which treat every collision as resisting the flow. Tunnelling between modes gives 26% of it, or 0.20 W/(m K), which is left out of the shares of the heat above. Tunnelling isn't calculated again for any figure in grains, with one isotope or without four-phonon scattering. Our own correction for the longest sound waves, which phono3py's mesh samples poorly, gives 5% of the conductivity. In grains of 100 nm, whose walls scatter every phonon, it is 0.68 W/(m K), or 91% as much.", "At 600 K its phonons are strongly damped. Heat then also shifts their frequencies, which is left out, and can change the value by a third or more.", "A separate calculation of its harmonic spectrum, by frozen waves, found no imaginary mode at its own wavevectors.", "The remaining notes are on the crystal's structure and ground state.", "Another structure of this formula, one from Alexandria in space group R-3m, lies 7 meV per atom below the crystal."]}, "run_times": {"this_property": ["Drawing of randomly displaced supercells: 1 s on 4 vCPUs (AMD EPYC).", "r²SCAN+rVV10 single point, 182 runs: from 11 s (28 atoms, 18 k-points) to 72 s (35 atoms, 24 k-points) on 16 vCPUs, summing to 65 min.", "phono3py and FourPhonon, phonon Boltzmann transport with three-phonon scattering and randomly sampled four-phonon processes, after a fit of force constants to given forces (7 atoms, 1,521 three-phonon q-points): 3.9 min on 16 vCPUs (Intel Xeon).", "Together these used 18 vCPU-hours."]}}